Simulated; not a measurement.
{"material": "TiB on Ge(111)", "family": "metallic compounds on silicon and germanium", "design": {"semiconductor": "Ge", "face": "(111)", "contact": "TiB"}, "name": "TiB on Ge(111)", "semiconductor": "Ge", "semiconductor_face": "(111)", "contact": "TiB", "contact_structure": "relaxed from COD 9008946", "contact_space_group": "Pnma", "spin": "none, so any magnetic order is left out", "terminating_element": null, "segregated_element": null, "method": "Periodic cells of alternating semiconductor and contact, each with two interfaces and its own orientation of the contact, which takes the strain. The learned potential PET-MAD chose each cell's endings and arrangement. Our DFT code then relaxed all but the semiconductor's middle in r²SCAN (PAW, 480 eV). A barrier joins r²SCAN's Fermi level to the bulk's HSE06 band edges through the electrostatic potential in that middle, with spin–orbit coupling in the valence edge. It and the interface energy are means of the cell's two interfaces. The interface energy is against the bulk semiconductor and the strained contact, whose strain energy is the learned potential's, at the chemical potentials given, and against the pure element for any added atoms. A relaxation has settled once its forces are under 0.12 eV/Å and the next step promises under 0.03 eV, or once they are under 0.35 eV/Å and two steps have gained under 0.03 eV.", "check_against_measurements": {"summary": "This method failed its comparison with measurements on such contacts. Against published barriers of 12 compound contacts on Si and Ge, half of them sputtered nitrides and most with one reading, it was 0.30 eV off (root mean square). The difference between two contacts was 0.36 eV off, which is worse than the 0.26 eV of predicting none, and had the right sign in only 7 of 18 pairs that differ by 0.2 eV or more. Three of the nitrides, including the worst miss, had an amorphous layer at the interface, which the calculation lacks, but it fails without them too. SiGe and interface energies are unchecked. So these values are this method's, and aren't known to be a real contact's.", "properties": {}}, "known_limit": "In the comparison with measurements, six of the seven contacts on Ge whose electron barriers were calculated under 0.35 eV measure 0.49 to 0.60 eV. So a low calculated electron barrier on Ge, or a high one for holes, is probably not a real contact's.", "notes": ["every interface is clean and at 0 K; the search lets the outer 3 to 4 Å of each crystal mix, which for a reactive metal can take up most or all of the contact, as that may be only 11 Å thick", "the search is short and can miss the lowest arrangement, and the barriers have no image lowering or band bending", "the k-mesh is shifted to leave out the zone's centre, so states at a band's very edge aren't sampled; a negative barrier means that the Fermi level lies in the band, and its size is rough", "VASP supplied the band edges' small steps from the k-mesh to the true extrema, and the spin–orbit shift"], "electron_barrier_eV": 0.49, "hole_barrier_eV": 0.17, "hse06_band_gap_eV": 0.65, "interface_energy_J_per_m2": 1.27, "values_are": "means over the cells", "cells_without_a_result": 0, "barrier_standard_error_eV": 0.1, "barrier_standard_error_is": "from the 0.14 eV by which such a contact's cells usually scatter", "chemical_potentials_against_the_elements_eV": {"Ge": 0.0, "Ti": -0.9, "B": -0.9}, "cells": [{"contact_face": "(100)", "contact_strains_percent": [4.0, -3.4], "area_angstrom2": 111.6, "formula": "B80Ge124Ti98", "electron_barrier_eV": 0.47, "hole_barrier_eV": 0.18, "interface_energy_J_per_m2": 1.33, "k_mesh": [4, 4, 1], "largest_force_eV_per_angstrom": 0.062, "relaxation_settled": true, "thickest_mixed_layer_angstrom": 1.0, "contact_atoms": 178, "contact_atoms_over_3.6_angstrom_from_the_semiconductors": 142, "structure_from_the_learned_potential": {"lattice_angstrom": [[-2.007, 10.427, 0.0], [-10.033, -3.476, 0.0], [-0.136, 2.389, 42.206]], "species": ["Ti", "Ti", "Ti", "Ti", "Ti", "Ti", "Ti", "Ti", "B", "B", "B", "B", "B", "B", "B", "B", "B", "B", "B", "B", "B", "B", "B", "B", "Ti", "Ti", "Ti", "Ti", "Ti", "Ti", "Ti", "Ti", "Ti", "Ti", "Ti", "Ti", "Ti", "Ti", "Ti", "Ti", "Ge", "Ge", "Ge", "Ge", "Ge", "Ge", "Ge", "Ge", "Ge", "Ge", "Ge", "Ge", "Ge", "Ge", "Ti", "Ge", "Ge", "Ge", "Ge", "Ge", "Ge", "Ge", "Ge", "Ge", "Ge", "Ge", "Ge", "Ge", "Ge", "Ge", "Ge", "Ge", "Ge", "Ge", "Ge", "Ge", "Ge", "Ge", "Ge", "Ge", "Ge", "Ge", "Ge", "Ge", "Ge", "Ge", "Ge", "Ge", "Ge", "Ge", "Ge", "Ge", "Ge", "Ge", "Ge", "Ge", "Ge", "Ge", "Ge", "Ge", "Ge", "Ge", "Ge", "Ge", "Ge", "Ge", "Ge", "Ge", "Ge", "Ge", "Ge", "Ge", "Ge", "Ge", "Ge", "Ge", "Ge", "Ge", "Ge", "Ge", "Ge", "Ge", "Ge", "Ge", "Ge", "Ge", "Ge", "Ge", "Ge", "Ge", "Ge", "Ge", "Ge", "Ge", "Ge", "Ge", "Ge", "Ge", "Ge", "Ge", "Ge", "Ge", "Ge", "Ge", "Ge", "Ge", "Ge", "Ge", "Ge", "Ge", "Ge", "Ti", "Ge", "Ge", "Ge", "Ge", "Ge", "Ge", "Ge", "Ge", "Ge", "Ge", "Ge", "Ge", "Ge", "Ge", "Ti", "Ti", "Ti", "Ti", "Ti", "Ti", "Ti", "Ti", "Ti", "Ti", "Ti", "Ti", "Ti", "Ti", "Ti", "Ti", "B", "B", "B", "B", "B", "B", "B", "B", "B", "B", "B", "B", "B", "B", "B", "B", "Ti", "Ti", "Ti", "Ti", "Ti", "Ti", "Ti", "Ti", "Ti", "Ti", "Ti", "Ti", "Ti", "Ti", "Ti", "Ti", "B", "B", "B", "B", "B", "B", "B", "B", "B", "B", "B", "B", "B", "B", "B", "B", "Ti", "Ti", "Ti", "Ti", "Ti", "Ti", "Ti", "Ti", "Ti", "Ti", "Ti", "Ti", "Ti", "Ti", "Ti", "Ti", "B", "B", "B", "B", "B", "B", "B", "B", "B", "B", "B", "B", "B", "B", "B", "B", "Ti", "Ti", "Ti", "Ti", "Ti", "Ti", "Ti", "Ti", "Ti", "Ti", "Ti", "Ti", "Ti", "Ti", "Ti", "Ti", "B", "B", "B", "B", "B", "B", "B", "B", "B", "B", "B", "B", "B", "B", "B", "B", "Ti", "Ti", "Ti", "Ti", "Ti", "Ti", "Ti", "Ti"], "cartesian_positions_angstrom": [[-5.421, 6.808, -16.088], [-6.19, 3.736, -16.074], [-10.446, 5.058, -16.045], [-6.95, 0.715, -16.035], [-2.671, -0.597, -16.037], [-7.698, -2.331, -16.031], [-1.17, 5.467, -16.025], [-1.92, 2.445, -16.017], [-3.351, 6.163, -15.181], [-4.102, 3.125, -15.18], [-7.626, 7.496, -15.175], [-8.389, 4.428, -15.146], [-4.897, 0.1, -15.128], [-2.624, 9.216, -15.109], [-9.15, 1.396, -15.078], [-9.909, -1.653, -15.061], [-4.608, 4.916, -14.846], [-5.386, 1.873, -14.793], [-8.886, 6.221, -14.778], [-3.873, 7.953, -14.773], [-6.139, -1.15, -14.758], [-9.648, 3.173, -14.734], [-1.127, 0.556, -14.695], [-10.418, 0.122, -14.679], [-6.797, 5.625, -14.046], [-1.792, 7.332, -13.978], [-3.334, 1.236, -13.92], [-6.076, 8.683, -13.892], [-8.33, -0.476, -13.871], [-11.09, 6.874, -13.879], [-7.593, 2.578, -13.865], [-2.611, 4.29, -13.802], [-5.172, 3.476, -13.198], [-4.378, 6.449, -13.164], [-8.543, 7.751, -13.101], [-9.291, 4.761, -13.032], [-5.88, 0.448, -13.004], [-10.121, 1.676, -12.965], [-3.602, 9.432, -12.968], [-0.852, 2.066, -12.906], [-3.344, 2.542, -11.671], [-8.494, -1.904, -11.676], [-2.276, 6.038, -11.648], [-7.084, 4.524, -11.643], [-11.41, 5.037, -11.619], [-6.509, 7.11, -11.622], [-3.769, -0.176, -11.551], [-8.132, 0.654, -11.4], [-5.998, 2.263, -11.029], [-9.1, 3.056, -10.981], [-1.347, 3.813, -10.933], [-0.439, 0.278, -10.928], [-4.17, 7.815, -10.929], [-9.076, 6.522, -10.891], [-4.596, 4.906, -10.797], [-3.983, -0.034, -8.876], [-7.989, 0.014, -8.802], [-5.955, 3.387, -8.688], [-9.93, 3.424, -8.642], [-4.065, 6.998, -8.596], [-8.16, 6.864, -8.579], [-1.84, 3.512, -8.529], [-0.042, 0.017, -8.519], [-3.933, 4.613, -7.851], [-5.957, 1.079, -7.819], [-6.104, 8.127, -7.819], [-1.968, 8.074, -7.821], [-2.068, 1.148, -7.794], [-8.061, -2.268, -7.774], [-7.97, 4.569, -7.759], [-9.885, 1.166, -7.724], [-8.027, -2.317, -5.325], [-10.033, 1.158, -5.325], [-6.02, 8.11, -5.325], [-6.02, 1.158, -5.325], [-8.027, 4.634, -5.325], [-2.007, 8.11, -5.325], [-2.007, 1.158, -5.325], [-4.013, 4.634, -5.325], [-6.02, -1.158, -4.506], [-8.027, 2.317, -4.506], [-4.013, 9.268, -4.506], [-4.013, 2.317, -4.506], [-6.02, 5.793, -4.506], [-10.033, 5.793, -4.506], [-10.033, -1.158, -4.506], [-2.007, 5.793, -4.506], [-6.02, -1.158, -2.048], [-8.027, 2.317, -2.048], [-4.013, 9.268, -2.048], [-4.013, 2.317, -2.048], [-6.02, 5.793, -2.048], [-10.033, 5.793, -2.048], [-10.033, -1.158, -2.048], [-2.007, 5.793, -2.048], [-4.013, 0.0, -1.229], [-6.02, 3.476, -1.229], [-2.007, 10.427, -1.229], [-2.007, 3.476, -1.229], [-4.013, 6.951, -1.229], [-8.027, 6.951, -1.229], [-8.027, 0.0, -1.229], [-10.033, 3.476, -1.229], [-4.013, 0.0, 1.229], [-6.02, 3.476, 1.229], [-2.007, 10.427, 1.229], [-2.007, 3.476, 1.229], [-4.013, 6.951, 1.229], [-8.027, 6.951, 1.229], [-8.027, 0.0, 1.229], [-10.033, 3.476, 1.229], [-2.007, 1.158, 2.048], [-4.013, 4.634, 2.048], [-8.027, -2.317, 2.048], [-10.033, 1.158, 2.048], [-2.007, 8.11, 2.048], [-6.02, 8.11, 2.048], [-6.02, 1.158, 2.048], [-8.027, 4.634, 2.048], [-2.007, 1.158, 4.506], [-4.013, 4.634, 4.506], [-8.027, -2.317, 4.506], [-10.033, 1.158, 4.506], [-2.007, 8.11, 4.506], [-6.02, 8.11, 4.506], [-6.02, 1.158, 4.506], [-8.027, 4.634, 4.506], [-10.033, -1.158, 5.325], [-2.007, 5.793, 5.325], [-6.02, -1.158, 5.325], [-8.027, 2.317, 5.325], [-10.033, 5.793, 5.325], [-4.013, 9.268, 5.325], [-4.013, 2.317, 5.325], [-6.02, 5.793, 5.325], [-6.016, 5.698, 7.747], [-8.016, 2.299, 7.762], [-10.062, 5.844, 7.77], [-10.111, -1.104, 7.764], [-3.908, 2.283, 7.752], [-1.996, 5.737, 7.825], [-4.07, 9.224, 7.869], [-6.003, -1.151, 7.876], [-10.007, 3.522, 8.516], [-5.947, 3.35, 8.551], [-0.047, 0.074, 8.573], [-8.0, 6.905, 8.562], [-4.044, 6.829, 8.613], [-8.122, 0.031, 8.694], [-2.033, 3.48, 8.874], [-3.971, 0.056, 8.828], [-5.848, -0.351, 10.738], [-5.257, 2.64, 10.85], [-9.792, 3.754, 10.924], [-9.267, 0.423, 10.934], [-4.482, 6.052, 10.938], [-0.207, 0.707, 10.95], [-7.928, 6.724, 11.01], [-2.29, 3.455, 11.612], [-3.288, 0.204, 11.661], [-8.016, -1.712, 11.646], [-6.737, 4.542, 11.692], [-5.789, 8.078, 11.695], [-1.915, 6.173, 11.727], [-11.249, 5.56, 11.815], [-7.344, 1.653, 11.818], [-4.494, 4.083, 13.01], [-10.296, -0.907, 13.026], [-9.596, 2.199, 13.036], [-8.862, 5.255, 13.039], [-1.169, -0.374, 13.109], [-5.244, 0.988, 13.133], [-8.013, 8.296, 13.151], [-3.794, 7.122, 13.195], [-7.806, 0.022, 13.872], [-2.81, 1.828, 13.942], [-6.325, 6.161, 13.964], [-10.618, 7.379, 13.95], [-2.061, 4.821, 14.004], [-7.078, 3.135, 13.998], [-3.602, -1.222, 14.09], [-11.386, 4.355, 14.089], [-10.01, 0.715, 14.774], [-9.275, 3.764, 14.783], [-5.006, 2.525, 14.794], [-8.539, 6.813, 14.798], [-0.754, 1.168, 14.807], [-4.264, 5.554, 14.822], [-5.782, -0.542, 14.832], [-3.536, 8.595, 14.883], [-1.233, 2.942, 15.161], [-5.508, 4.292, 15.168], [-10.515, 2.491, 15.179], [-9.787, 5.551, 15.182], [-7.05, -1.822, 15.182], [-6.29, 1.238, 15.187], [-2.019, -0.055, 15.233], [-4.79, 7.32, 15.242], [-9.222, -1.144, 16.08], [-8.47, 1.895, 16.081], [-7.729, 4.956, 16.09], [-3.462, 3.66, 16.1], [-4.226, 0.637, 16.116], [-6.994, 7.986, 16.12], [-1.961, 9.741, 16.122], [-2.719, 6.687, 16.132], [-10.241, 4.072, 16.972], [-4.479, 8.877, 17.015], [-5.228, 5.824, 16.992], [-9.491, 7.118, 16.976], [-1.708, 1.486, 16.986], [-6.732, -0.26, 16.979], [-0.952, 4.505, 16.969], [-5.978, 2.794, 16.968], [-2.25, 8.174, 17.906], [-4.522, -0.942, 17.902], [-7.279, 6.435, 17.893], [-9.529, -2.685, 17.893], [-3.761, 2.101, 17.892], [-8.779, 0.352, 17.88], [-3.004, 5.131, 17.897], [-8.028, 3.392, 17.883], [-11.037, 5.957, 18.257], [-3.27, 0.322, 18.259], [-6.033, 7.7, 18.261], [-8.284, -1.427, 18.248], [-2.509, 3.357, 18.252], [-7.531, 1.617, 18.246], [-1.753, 6.391, 18.257], [-6.781, 4.655, 18.247], [-3.054, 10.051, 19.171], [-5.318, 0.93, 19.163], [-8.08, 8.31, 19.166], [-10.33, -0.812, 19.165], [-4.562, 3.967, 19.163], [-9.579, 2.225, 19.162], [-3.807, 7.006, 19.169], [-8.829, 5.264, 19.163], [-11.333, 4.399, 20.046], [-5.564, 9.182, 20.043], [-6.319, 6.137, 20.041], [-10.583, 7.442, 20.042], [-2.805, 1.799, 20.043], [-7.824, 0.058, 20.036], [-2.052, 4.835, 20.044], [-7.072, 3.097, 20.037], [-3.515, 8.566, 20.955], [-5.778, -0.555, 20.95], [-8.536, 6.826, 20.951], [-0.757, 1.183, 20.954], [-5.023, 2.485, 20.95], [-10.037, 0.746, 20.953], [-4.268, 5.524, 20.952], [-9.285, 3.784, 20.952], [-9.781, 5.564, 21.316], [-2.004, -0.08, 21.316], [-4.763, 7.303, 21.313], [-7.026, -1.819, 21.313], [-1.252, 2.96, 21.318], [-6.273, 1.222, 21.312], [-10.532, 2.522, 21.318], [-5.517, 4.261, 21.312], [-1.962, 9.732, 22.227], [-4.222, 0.611, 22.219], [-6.983, 7.995, 22.216], [-9.237, -1.128, 22.227], [-3.467, 3.648, 22.226], [-8.485, 1.909, 22.227], [-2.714, 6.688, 22.229], [-7.734, 4.948, 22.222], [-10.235, 4.077, 23.108], [-4.47, 8.863, 23.098], [-5.227, 5.816, 23.096], [-9.489, 7.122, 23.102], [-1.708, 1.479, 23.106], [-6.734, -0.26, 23.101], [-0.953, 4.514, 23.111], [-5.982, 2.777, 23.1], [-2.244, 8.17, 24.012], [-4.516, -0.946, 23.995], [-7.278, 6.432, 24.002], [-9.529, -2.686, 24.017], [-3.758, 2.093, 24.011], [-8.784, 0.354, 24.026], [-2.998, 5.125, 24.012], [-8.034, 3.388, 24.019], [-11.034, 5.954, 24.376], [-3.266, 0.318, 24.364], [-6.027, 7.696, 24.35], [-8.286, -1.424, 24.377], [-2.505, 3.352, 24.381], [-7.536, 1.615, 24.38], [-1.75, 6.386, 24.384], [-6.785, 4.65, 24.367], [-3.047, 10.05, 25.276], [-5.318, 0.935, 25.276], [-8.072, 8.308, 25.264], [-10.332, -0.81, 25.316], [-4.562, 3.959, 25.269], [-9.584, 2.22, 25.325], [-3.805, 7.0, 25.251], [-8.832, 5.257, 25.298]]}, "structure_relaxed_in_r2scan": {"lattice_angstrom": [[-2.007, 10.427, 0.0], [-10.033, -3.476, 0.0], [-0.112, 2.385, 42.201]], "species": ["Ti", "Ti", "Ti", "Ti", "Ti", "Ti", "Ti", "Ti", "B", "B", "B", "B", "B", "B", "B", "B", "B", "B", "B", "B", "B", "B", "B", "B", "Ti", "Ti", "Ti", "Ti", "Ti", "Ti", "Ti", "Ti", "Ti", "Ti", "Ti", "Ti", "Ti", "Ti", "Ti", "Ti", "Ge", "Ge", "Ge", "Ge", "Ge", "Ge", "Ge", "Ge", "Ge", "Ge", "Ge", "Ge", "Ge", "Ge", "Ti", "Ge", "Ge", "Ge", "Ge", "Ge", "Ge", "Ge", "Ge", "Ge", "Ge", "Ge", "Ge", "Ge", "Ge", "Ge", "Ge", "Ge", "Ge", "Ge", "Ge", "Ge", "Ge", "Ge", "Ge", "Ge", "Ge", "Ge", "Ge", "Ge", "Ge", "Ge", "Ge", "Ge", "Ge", "Ge", "Ge", "Ge", "Ge", "Ge", "Ge", "Ge", "Ge", "Ge", "Ge", "Ge", "Ge", "Ge", "Ge", "Ge", "Ge", "Ge", "Ge", "Ge", "Ge", "Ge", "Ge", "Ge", "Ge", "Ge", "Ge", "Ge", "Ge", "Ge", "Ge", "Ge", "Ge", "Ge", "Ge", "Ge", "Ge", "Ge", "Ge", "Ge", "Ge", "Ge", "Ge", "Ge", "Ge", "Ge", "Ge", "Ge", "Ge", "Ge", "Ge", "Ge", "Ge", "Ge", "Ge", "Ge", "Ge", "Ge", "Ge", "Ge", "Ge", "Ge", "Ge", "Ti", "Ge", "Ge", "Ge", "Ge", "Ge", "Ge", "Ge", "Ge", "Ge", "Ge", "Ge", "Ge", "Ge", "Ge", "Ti", "Ti", "Ti", "Ti", "Ti", "Ti", "Ti", "Ti", "Ti", "Ti", "Ti", "Ti", "Ti", "Ti", "Ti", "Ti", "B", "B", "B", "B", "B", "B", "B", "B", "B", "B", "B", "B", "B", "B", "B", "B", "Ti", "Ti", "Ti", "Ti", "Ti", "Ti", "Ti", "Ti", "Ti", "Ti", "Ti", "Ti", "Ti", "Ti", "Ti", "Ti", "B", "B", "B", "B", "B", "B", "B", "B", "B", "B", "B", "B", "B", "B", "B", "B", "Ti", "Ti", "Ti", "Ti", "Ti", "Ti", "Ti", "Ti", "Ti", "Ti", "Ti", "Ti", "Ti", "Ti", "Ti", "Ti", "B", "B", "B", "B", "B", "B", "B", "B", "B", "B", "B", "B", "B", "B", "B", "B", "Ti", "Ti", "Ti", "Ti", "Ti", "Ti", "Ti", "Ti", "Ti", "Ti", "Ti", "Ti", "Ti", "Ti", "Ti", "Ti", "B", "B", "B", "B", "B", "B", "B", "B", "B", "B", "B", "B", "B", "B", "B", "B", "Ti", "Ti", "Ti", "Ti", "Ti", "Ti", "Ti", "Ti"], "cartesian_positions_angstrom": [[-5.437, 6.809, -16.083], [-6.206, 3.741, -16.076], [-10.469, 5.058, -16.043], [-6.974, 0.718, -16.033], [-2.696, -0.594, -16.035], [-7.711, -2.326, -16.029], [-1.191, 5.475, -16.028], [-1.937, 2.445, -16.021], [-3.368, 6.16, -15.184], [-4.131, 3.124, -15.185], [-7.638, 7.495, -15.177], [-8.408, 4.431, -15.152], [-4.914, 0.109, -15.125], [-2.645, 9.216, -15.103], [-9.169, 1.394, -15.087], [-9.917, -1.655, -15.07], [-4.642, 4.93, -14.844], [-5.405, 1.886, -14.804], [-8.911, 6.232, -14.768], [-3.899, 7.969, -14.768], [-6.166, -1.125, -14.748], [-9.677, 3.181, -14.732], [-1.147, 0.562, -14.696], [-10.436, 0.126, -14.688], [-6.82, 5.632, -14.018], [-1.813, 7.338, -13.948], [-3.351, 1.251, -13.928], [-6.104, 8.688, -13.867], [-8.345, -0.476, -13.844], [-11.108, 6.874, -13.863], [-7.62, 2.587, -13.867], [-2.633, 4.289, -13.818], [-5.206, 3.484, -13.2], [-4.389, 6.451, -13.163], [-8.542, 7.762, -13.104], [-9.27, 4.754, -13.006], [-5.876, 0.479, -13.009], [-10.12, 1.664, -12.973], [-3.598, 9.43, -12.938], [-0.862, 2.078, -12.921], [-3.372, 2.556, -11.715], [-8.497, -1.953, -11.688], [-2.262, 5.964, -11.674], [-7.071, 4.516, -11.627], [-11.38, 5.04, -11.587], [-6.474, 7.133, -11.641], [-3.806, -0.229, -11.527], [-8.152, 0.597, -11.322], [-6.114, 2.283, -10.991], [-9.082, 3.01, -10.939], [-1.34, 3.741, -10.898], [-0.457, 0.322, -10.902], [-4.06, 7.755, -10.922], [-8.954, 6.551, -10.88], [-4.599, 4.91, -10.782], [-3.972, -0.038, -8.881], [-8.009, -0.005, -8.763], [-5.968, 3.369, -8.649], [-9.915, 3.409, -8.619], [-4.034, 7.011, -8.56], [-8.124, 6.858, -8.558], [-1.863, 3.502, -8.521], [-0.028, 0.02, -8.522], [-3.948, 4.607, -7.836], [-5.962, 1.055, -7.828], [-6.088, 8.129, -7.827], [-1.935, 8.086, -7.817], [-2.057, 1.14, -7.789], [-8.046, -2.289, -7.772], [-7.961, 4.565, -7.75], [-9.911, 1.15, -7.718], [-8.027, -2.317, -5.325], [-10.033, 1.158, -5.325], [-6.02, 8.11, -5.325], [-6.02, 1.158, -5.325], [-8.027, 4.634, -5.325], [-2.007, 8.11, -5.325], [-2.007, 1.158, -5.325], [-4.013, 4.634, -5.325], [-6.02, -1.158, -4.506], [-8.027, 2.317, -4.506], [-4.013, 9.268, -4.506], [-4.013, 2.317, -4.506], [-6.02, 5.793, -4.506], [-10.033, 5.793, -4.506], [-10.033, -1.158, -4.506], [-2.007, 5.793, -4.506], [-6.02, -1.158, -2.048], [-8.027, 2.317, -2.048], [-4.013, 9.268, -2.048], [-4.013, 2.317, -2.048], [-6.02, 5.793, -2.048], [-10.033, 5.793, -2.048], [-10.033, -1.158, -2.048], [-2.007, 5.793, -2.048], [-4.013, 0.0, -1.229], [-6.02, 3.476, -1.229], [-2.007, 10.427, -1.229], [-2.007, 3.476, -1.229], [-4.013, 6.951, -1.229], [-8.027, 6.951, -1.229], [-8.027, 0.0, -1.229], [-10.033, 3.476, -1.229], [-4.013, 0.0, 1.229], [-6.02, 3.476, 1.229], [-2.007, 10.427, 1.229], [-2.007, 3.476, 1.229], [-4.013, 6.951, 1.229], [-8.027, 6.951, 1.229], [-8.027, 0.0, 1.229], [-10.033, 3.476, 1.229], [-2.007, 1.158, 2.048], [-4.013, 4.634, 2.048], [-8.027, -2.317, 2.048], [-10.033, 1.158, 2.048], [-2.007, 8.11, 2.048], [-6.02, 8.11, 2.048], [-6.02, 1.158, 2.048], [-8.027, 4.634, 2.048], [-2.007, 1.158, 4.506], [-4.013, 4.634, 4.506], [-8.027, -2.317, 4.506], [-10.033, 1.158, 4.506], [-2.007, 8.11, 4.506], [-6.02, 8.11, 4.506], [-6.02, 1.158, 4.506], [-8.027, 4.634, 4.506], [-10.033, -1.158, 5.325], [-2.007, 5.793, 5.325], [-6.02, -1.158, 5.325], [-8.027, 2.317, 5.325], [-10.033, 5.793, 5.325], [-4.013, 9.268, 5.325], [-4.013, 2.317, 5.325], [-6.02, 5.793, 5.325], [-6.046, 5.739, 7.75], [-8.052, 2.328, 7.759], [-10.097, 5.856, 7.766], [-10.155, -1.101, 7.759], [-3.971, 2.316, 7.743], [-2.025, 5.753, 7.814], [-4.1, 9.279, 7.873], [-6.046, -1.129, 7.866], [-10.054, 3.539, 8.508], [-5.998, 3.391, 8.542], [-0.064, 0.095, 8.576], [-8.039, 6.924, 8.562], [-4.063, 6.875, 8.573], [-8.174, 0.045, 8.627], [-2.074, 3.495, 8.865], [-4.045, 0.091, 8.786], [-5.724, -0.42, 10.847], [-5.219, 2.688, 10.821], [-9.818, 3.771, 10.916], [-9.155, 0.43, 10.905], [-4.389, 6.101, 10.901], [-0.16, 0.715, 10.96], [-7.962, 6.707, 10.999], [-2.219, 3.522, 11.588], [-3.229, 0.158, 11.628], [-7.985, -1.719, 11.689], [-6.737, 4.522, 11.726], [-5.79, 8.064, 11.68], [-1.914, 6.202, 11.774], [-11.272, 5.56, 11.818], [-7.258, 1.652, 11.837], [-4.479, 4.066, 13.025], [-10.272, -0.909, 13.025], [-9.574, 2.187, 13.025], [-8.87, 5.273, 13.03], [-1.17, -0.367, 13.136], [-5.186, 0.977, 13.176], [-7.996, 8.231, 13.173], [-3.827, 7.126, 13.214], [-7.77, 0.011, 13.866], [-2.797, 1.83, 13.954], [-6.319, 6.108, 13.988], [-10.607, 7.394, 13.958], [-2.046, 4.822, 14.015], [-7.046, 3.125, 14.001], [-3.593, -1.245, 14.078], [-11.369, 4.354, 14.063], [-9.986, 0.7, 14.781], [-9.258, 3.748, 14.784], [-4.98, 2.514, 14.825], [-8.528, 6.792, 14.823], [-0.744, 1.166, 14.824], [-4.241, 5.536, 14.837], [-5.752, -0.569, 14.853], [-3.52, 8.582, 14.9], [-1.215, 2.94, 15.17], [-5.486, 4.275, 15.194], [-10.495, 2.49, 15.179], [-9.78, 5.546, 15.198], [-7.033, -1.826, 15.206], [-6.27, 1.229, 15.211], [-2.017, -0.058, 15.252], [-4.78, 7.313, 15.266], [-9.206, -1.146, 16.096], [-8.458, 1.886, 16.095], [-7.714, 4.939, 16.115], [-3.436, 3.656, 16.121], [-4.211, 0.626, 16.138], [-6.982, 7.976, 16.137], [-1.948, 9.732, 16.136], [-2.704, 6.686, 16.145], [-10.227, 4.069, 16.982], [-4.467, 8.869, 17.022], [-5.214, 5.813, 17.006], [-9.478, 7.114, 16.991], [-1.694, 1.484, 16.995], [-6.718, -0.266, 16.991], [-0.935, 4.504, 16.975], [-5.961, 2.777, 16.989], [-2.249, 8.174, 17.906], [-4.518, -0.946, 17.908], [-7.276, 6.43, 17.9], [-9.528, -2.686, 17.898], [-3.752, 2.098, 17.902], [-8.774, 0.348, 17.886], [-2.996, 5.13, 17.904], [-8.023, 3.387, 17.888], [-11.024, 5.949, 18.271], [-3.253, 0.311, 18.278], [-6.017, 7.689, 18.278], [-8.269, -1.434, 18.265], [-2.489, 3.347, 18.269], [-7.516, 1.606, 18.262], [-1.738, 6.382, 18.27], [-6.764, 4.642, 18.265], [-3.05, 10.048, 19.181], [-5.312, 0.928, 19.177], [-8.076, 8.308, 19.18], [-10.327, -0.812, 19.178], [-4.556, 3.967, 19.177], [-9.577, 2.223, 19.173], [-3.805, 7.004, 19.179], [-8.825, 5.259, 19.176], [-11.329, 4.396, 20.048], [-5.561, 9.18, 20.046], [-6.315, 6.133, 20.045], [-10.578, 7.441, 20.046], [-2.8, 1.796, 20.048], [-7.821, 0.054, 20.039], [-2.048, 4.832, 20.047], [-7.067, 3.093, 20.04], [-3.501, 8.559, 20.953], [-5.764, -0.562, 20.95], [-8.522, 6.82, 20.951], [-0.741, 1.176, 20.953], [-5.009, 2.48, 20.951], [-10.024, 0.739, 20.954], [-4.254, 5.518, 20.952], [-9.272, 3.776, 20.95], [-9.78, 5.566, 21.325], [-2.001, -0.078, 21.325], [-4.762, 7.304, 21.324], [-7.022, -1.816, 21.325], [-1.248, 2.961, 21.329], [-6.27, 1.223, 21.323], [-10.53, 2.523, 21.327], [-5.515, 4.261, 21.322], [-1.949, 9.729, 22.234], [-4.21, 0.611, 22.228], [-6.971, 7.991, 22.224], [-9.224, -1.131, 22.236], [-3.456, 3.646, 22.235], [-8.474, 1.907, 22.237], [-2.701, 6.685, 22.235], [-7.724, 4.945, 22.229], [-10.223, 4.077, 23.103], [-4.458, 8.861, 23.095], [-5.215, 5.815, 23.093], [-9.477, 7.121, 23.102], [-1.696, 1.476, 23.102], [-6.718, -0.258, 23.099], [-0.94, 4.513, 23.107], [-5.969, 2.772, 23.098], [-2.244, 8.175, 24.008], [-4.515, -0.943, 23.993], [-7.278, 6.436, 23.999], [-9.529, -2.682, 24.014], [-3.755, 2.096, 24.008], [-8.781, 0.356, 24.022], [-2.999, 5.128, 24.008], [-8.032, 3.391, 24.014], [-11.024, 5.949, 24.383], [-3.254, 0.314, 24.37], [-6.014, 7.691, 24.359], [-8.272, -1.429, 24.386], [-2.495, 3.347, 24.386], [-7.523, 1.61, 24.386], [-1.74, 6.382, 24.387], [-6.771, 4.645, 24.372], [-3.05, 10.052, 25.273], [-5.313, 0.938, 25.275], [-8.069, 8.314, 25.268], [-10.328, -0.807, 25.312], [-4.559, 3.958, 25.268], [-9.58, 2.221, 25.315], [-3.799, 7.004, 25.248], [-8.826, 5.256, 25.296]]}}, {"contact_face": "(100)", "contact_strains_percent": [5.8, -5.1], "area_angstrom2": 111.6, "formula": "B80Ge123Ti98", "electron_barrier_eV": 0.5, "hole_barrier_eV": 0.15, "interface_energy_J_per_m2": 1.22, "depth_of_the_deepest_atom_whose_bonding_differs_from_the_bulks_angstrom": 4.1, "k_mesh": [4, 2, 1], "largest_force_eV_per_angstrom": 0.103, "relaxation_settled": true, "thickest_mixed_layer_angstrom": 1.4, "contact_atoms": 178, "contact_atoms_over_3.6_angstrom_from_the_semiconductors": 143, "structure_from_the_learned_potential": {"lattice_angstrom": [[-8.027, 0.0, 0.0], [4.013, -13.902, 0.0], [1.054, -2.394, 42.314]], "species": ["Ti", "Ti", "Ti", "Ti", "Ti", "Ti", "Ti", "Ti", "B", "B", "B", "B", "B", "B", "B", "B", "B", "B", "B", "B", "B", "B", "B", "B", "Ti", "Ti", "Ti", "Ti", "Ti", "Ti", "Ti", "Ti", "Ti", "Ti", "Ti", "Ti", "Ti", "Ti", "Ti", "Ti", "Ge", "Ge", "Ge", "Ge", "Ge", "Ge", "Ge", "Ge", "Ge", "Ge", "Ge", "Ge", "Ge", "Ge", "Ti", "Ge", "Ge", "Ge", "Ge", "Ge", "Ge", "Ge", "Ge", "Ge", "Ge", "Ge", "Ge", "Ge", "Ge", "Ge", "Ge", "Ge", "Ge", "Ge", "Ge", "Ge", "Ge", "Ge", "Ge", "Ge", "Ge", "Ge", "Ge", "Ge", "Ge", "Ge", "Ge", "Ge", "Ge", "Ge", "Ge", "Ge", "Ge", "Ge", "Ge", "Ge", "Ge", "Ge", "Ge", "Ge", "Ge", "Ge", "Ge", "Ge", "Ge", "Ge", "Ge", "Ge", "Ge", "Ge", "Ge", "Ge", "Ge", "Ge", "Ge", "Ge", "Ge", "Ge", "Ge", "Ge", "Ge", "Ge", "Ge", "Ge", "Ge", "Ge", "Ge", "Ge", "Ge", "Ge", "Ge", "Ge", "Ge", "Ge", "Ge", "Ge", "Ge", "Ge", "Ge", "Ge", "Ge", "Ge", "Ge", "Ge", "Ge", "Ge", "Ge", "Ge", "Ge", "Ge", "Ge", "Ti", "Ge", "Ge", "Ge", "Ge", "Ge", "Ge", "Ge", "Ge", "Ge", "Ge", "Ge", "Ge", "Ge", "Ti", "Ti", "Ti", "Ti", "Ti", "Ti", "Ti", "Ti", "Ti", "Ti", "Ti", "Ti", "Ti", "Ti", "Ti", "Ti", "B", "B", "B", "B", "B", "B", "B", "B", "B", "B", "B", "B", "B", "B", "B", "B", "Ti", "Ti", "Ti", "Ti", "Ti", "Ti", "Ti", "Ti", "Ti", "Ti", "Ti", "Ti", "Ti", "Ti", "Ti", "Ti", "B", "B", "B", "B", "B", "B", "B", "B", "B", "B", "B", "B", "B", "B", "B", "B", "Ti", "Ti", "Ti", "Ti", "Ti", "Ti", "Ti", "Ti", "Ti", "Ti", "Ti", "Ti", "Ti", "Ti", "Ti", "Ti", "B", "B", "B", "B", "B", "B", "B", "B", "B", "B", "B", "B", "B", "B", "B", "B", "Ti", "Ti", "Ti", "Ti", "Ti", "Ti", "Ti", "Ti", "Ti", "Ti", "Ti", "Ti", "Ti", "Ti", "Ti", "Ti", "B", "B", "B", "B", "B", "B", "B", "B", "B", "B", "B", "B", "B", "B", "B", "B", "Ti", "Ti", "Ti", "Ti", "Ti", "Ti", "Ti", "Ti"], "cartesian_positions_angstrom": [[-5.113, -2.38, -16.287], [-2.624, -4.113, -16.276], [-7.618, -0.62, -16.246], [-0.106, -5.852, -16.246], [1.934, -12.785, -16.191], [-0.588, -11.049, -16.169], [-3.109, -9.323, -16.171], [-5.626, -7.586, -16.194], [-1.004, -2.306, -15.381], [-6.539, -4.052, -15.376], [-3.47, -0.562, -15.317], [-1.527, -7.509, -15.292], [-1.991, -12.728, -15.274], [-4.051, -5.782, -15.335], [0.986, -9.253, -15.243], [-4.507, -11.0, -15.22], [-7.222, -2.481, -15.014], [-2.226, -5.927, -14.939], [-4.726, -4.202, -14.97], [-1.663, -0.742, -14.93], [0.302, -7.664, -14.881], [-0.151, -12.9, -14.884], [-5.206, -9.414, -14.836], [-2.683, -11.16, -14.829], [-5.55, -0.754, -14.256], [-0.604, -4.171, -14.219], [-3.05, -2.468, -14.183], [1.418, -11.146, -14.076], [-1.121, -9.354, -14.057], [-4.038, -12.923, -14.063], [-3.607, -7.615, -14.097], [-6.136, -5.88, -14.116], [-5.929, -3.198, -13.278], [-0.881, -6.641, -13.209], [-0.399, -1.671, -13.218], [-3.486, -4.958, -13.209], [1.178, -13.759, -13.134], [-1.376, -12.068, -13.093], [1.596, -8.422, -13.085], [-3.869, -10.169, -13.055], [2.788, -12.076, -11.919], [0.136, -10.272, -11.919], [-6.538, -0.421, -11.92], [-4.2, -1.805, -11.948], [-2.368, -8.213, -11.781], [0.548, -4.672, -11.878], [-1.824, -3.505, -11.874], [-4.751, -6.894, -11.8], [0.472, -7.024, -11.027], [-2.172, -10.575, -11.005], [-4.882, -4.072, -10.955], [-0.85, -0.426, -10.968], [-0.37, -13.415, -10.959], [2.376, -9.865, -10.939], [-2.647, -5.826, -10.654], [-1.978, -3.497, -8.899], [-3.993, -6.959, -8.733], [0.101, -6.942, -8.589], [-5.863, -3.537, -8.682], [-0.147, -0.074, -8.617], [-0.093, -13.862, -8.564], [-2.011, -10.447, -8.559], [2.067, -10.37, -8.549], [-1.954, -5.765, -7.825], [0.038, -2.425, -7.873], [-3.918, -2.333, -7.814], [-5.918, -5.799, -7.749], [0.017, -9.263, -7.784], [-3.962, -9.213, -7.755], [1.938, -12.723, -7.776], [-2.126, -12.772, -7.778], [0.0, -2.317, -5.325], [2.007, -12.744, -5.325], [0.0, -9.268, -5.325], [-4.013, -2.317, -5.325], [-2.007, -12.744, -5.325], [-4.013, -9.268, -5.325], [-6.02, -5.793, -5.325], [-2.007, -5.793, -5.325], [-6.02, -1.158, -4.506], [-4.013, -11.585, -4.506], [2.007, -8.11, -4.506], [-2.007, -1.158, -4.506], [0.0, -11.585, -4.506], [-2.007, -8.11, -4.506], [-4.013, -4.634, -4.506], [0.0, -4.634, -4.506], [-6.02, -1.158, -2.048], [-4.013, -11.585, -2.048], [2.007, -8.11, -2.048], [-2.007, -1.158, -2.048], [0.0, -11.585, -2.048], [-2.007, -8.11, -2.048], [-4.013, -4.634, -2.048], [0.0, -4.634, -2.048], [-4.013, 0.0, -1.229], [-2.007, -10.427, -1.229], [-4.013, -6.951, -1.229], [0.0, 0.0, -1.229], [2.007, -10.427, -1.229], [0.0, -6.951, -1.229], [-2.007, -3.476, -1.229], [-6.02, -3.476, -1.229], [-4.013, 0.0, 1.229], [-2.007, -10.427, 1.229], [-4.013, -6.951, 1.229], [0.0, 0.0, 1.229], [2.007, -10.427, 1.229], [0.0, -6.951, 1.229], [-2.007, -3.476, 1.229], [-6.02, -3.476, 1.229], [2.007, -12.744, 2.048], [0.0, -9.268, 2.048], [-2.007, -5.793, 2.048], [-2.007, -12.744, 2.048], [-4.013, -9.268, 2.048], [-6.02, -5.793, 2.048], [0.0, -2.317, 2.048], [-4.013, -2.317, 2.048], [2.007, -12.744, 4.506], [0.0, -9.268, 4.506], [-2.007, -5.793, 4.506], [-2.007, -12.744, 4.506], [-4.013, -9.268, 4.506], [-6.02, -5.793, 4.506], [0.0, -2.317, 4.506], [-4.013, -2.317, 4.506], [-4.013, -11.585, 5.325], [2.007, -8.11, 5.325], [0.0, -4.634, 5.325], [0.0, -11.585, 5.325], [-2.007, -8.11, 5.325], [-4.013, -4.634, 5.325], [-6.02, -1.158, 5.325], [-2.007, -1.158, 5.325], [0.06, -11.65, 7.723], [-3.894, -11.589, 7.746], [-4.08, -4.623, 7.756], [-2.084, -1.092, 7.789], [1.907, -8.115, 7.804], [-5.952, -1.135, 7.836], [-2.061, -8.066, 7.855], [0.021, -4.651, 7.868], [2.081, -10.502, 8.458], [-8.018, -0.015, 8.472], [-1.866, -10.423, 8.57], [-2.073, -3.439, 8.558], [-4.165, -6.906, 8.602], [-5.98, -3.426, 8.804], [-0.013, -13.82, 8.898], [-0.07, -7.02, 8.879], [-0.121, -4.761, 10.624], [2.267, -11.047, 10.81], [-4.932, -6.299, 10.881], [-4.043, -13.87, 10.889], [-1.184, -10.513, 10.939], [-2.499, -3.163, 10.956], [-5.556, -3.633, 11.411], [-0.804, -13.009, 11.446], [-0.231, -7.312, 11.627], [-2.498, -5.929, 11.64], [-2.473, -0.303, 11.622], [0.152, -2.334, 11.633], [2.045, -8.749, 11.74], [-3.582, -10.251, 11.735], [0.663, -10.861, 12.921], [1.333, -5.685, 12.948], [3.214, -12.484, 12.938], [-3.815, -2.179, 12.93], [-6.399, -0.475, 12.946], [-1.733, -9.016, 13.012], [-4.183, -7.464, 13.065], [-1.31, -3.965, 13.071], [-2.113, -11.67, 13.814], [-4.028, -4.77, 13.827], [-6.593, -3.032, 13.86], [0.421, -13.423, 13.875], [-1.075, -1.262, 13.883], [-1.492, -6.487, 13.993], [0.935, -8.195, 13.997], [-4.631, -9.898, 14.052], [-3.504, -13.38, 14.676], [-5.006, -1.231, 14.678], [2.01, -11.652, 14.704], [-0.477, -9.921, 14.727], [-5.439, -6.444, 14.731], [-2.48, -2.966, 14.709], [0.076, -4.715, 14.736], [-2.929, -8.164, 14.804], [-1.676, -13.546, 15.049], [-3.166, -1.387, 15.068], [-6.119, -4.862, 15.093], [-4.169, -11.812, 15.095], [1.316, -10.099, 15.114], [-3.614, -6.579, 15.143], [-0.624, -3.118, 15.112], [-1.132, -8.35, 15.169], [-4.563, -3.074, 15.986], [-7.087, -1.329, 15.986], [-0.082, -11.771, 16.002], [2.443, -13.498, 15.996], [-2.554, -10.036, 16.034], [-2.05, -4.799, 16.032], [0.487, -6.533, 16.061], [-5.047, -8.261, 16.073], [-1.807, -2.19, 16.885], [0.722, -3.928, 16.895], [-4.33, -0.46, 16.873], [0.202, -9.159, 16.929], [-4.802, -5.664, 16.913], [2.705, -10.891, 16.902], [-2.291, -7.411, 16.947], [-2.821, -12.631, 16.883], [-0.395, -0.516, 17.795], [-5.906, -2.249, 17.792], [1.103, -12.691, 17.799], [1.62, -7.481, 17.838], [-3.395, -3.986, 17.804], [-3.901, -9.225, 17.836], [-0.882, -5.732, 17.826], [-1.399, -10.96, 17.812], [0.294, -2.083, 18.161], [-5.218, -3.815, 18.166], [-2.223, -0.353, 18.162], [2.299, -9.055, 18.193], [-2.708, -5.554, 18.183], [-3.224, -10.795, 18.182], [-0.203, -7.306, 18.196], [-0.719, -12.529, 18.168], [-6.326, -0.41, 19.073], [-3.815, -2.142, 19.07], [3.203, -12.583, 19.079], [-4.313, -7.373, 19.087], [-1.302, -3.881, 19.074], [-1.808, -9.119, 19.093], [1.208, -5.626, 19.079], [0.697, -10.854, 19.086], [-1.054, -1.276, 19.962], [-6.571, -3.014, 19.96], [0.45, -13.445, 19.969], [0.954, -8.244, 19.982], [-4.063, -4.756, 19.964], [-4.566, -9.983, 19.983], [-1.556, -6.501, 19.974], [-2.058, -11.715, 19.976], [-3.47, -13.387, 20.876], [-4.974, -1.216, 20.868], [2.047, -11.657, 20.881], [-5.474, -6.436, 20.87], [-2.464, -2.951, 20.863], [-2.967, -8.182, 20.878], [0.045, -4.691, 20.864], [-0.46, -9.922, 20.882], [-0.639, -3.121, 21.23], [-6.157, -4.863, 21.229], [-3.147, -1.384, 21.237], [1.364, -10.091, 21.25], [-3.65, -6.608, 21.235], [-4.154, -11.825, 21.25], [-1.143, -8.352, 21.244], [-1.644, -13.555, 21.245], [-7.069, -1.324, 22.146], [-4.558, -3.057, 22.132], [2.462, -13.496, 22.159], [-5.059, -8.287, 22.147], [-2.049, -4.797, 22.127], [-2.553, -10.029, 22.16], [0.461, -6.541, 22.135], [-0.046, -11.765, 22.164], [-1.797, -2.185, 23.026], [0.712, -3.919, 23.014], [-4.307, -0.458, 23.04], [0.201, -9.162, 23.038], [-4.809, -5.664, 23.015], [2.71, -10.903, 23.049], [-2.304, -7.414, 23.025], [-2.806, -12.634, 23.05], [-0.382, -0.509, 23.958], [-5.897, -2.239, 23.934], [1.119, -12.69, 23.968], [1.615, -7.486, 23.92], [-3.39, -3.98, 23.913], [-3.907, -9.231, 23.943], [-0.888, -5.732, 23.907], [-1.396, -10.963, 23.962], [0.301, -2.079, 24.303], [-5.218, -3.813, 24.273], [-2.208, -0.352, 24.328], [2.297, -9.056, 24.304], [-2.711, -5.556, 24.266], [-3.221, -10.796, 24.327], [-0.211, -7.307, 24.278], [-0.709, -12.528, 24.335], [-6.315, -0.409, 25.252], [-3.806, -2.146, 25.218], [3.213, -12.584, 25.265], [-4.318, -7.377, 25.176], [-1.297, -3.882, 25.18], [-1.818, -9.116, 25.208], [1.199, -5.629, 25.154], [0.7, -10.852, 25.241]]}, "structure_relaxed_in_r2scan": {"lattice_angstrom": [[-8.027, 0.0, 0.0], [4.013, -13.902, 0.0], [1.035, -2.385, 42.341]], "species": ["Ti", "Ti", "Ti", "Ti", "Ti", "Ti", "Ti", "Ti", "B", "B", "B", "B", "B", "B", "B", "B", "B", "B", "B", "B", "B", "B", "B", "B", "Ti", "Ti", "Ti", "Ti", "Ti", "Ti", "Ti", "Ti", "Ti", "Ti", "Ti", "Ti", "Ti", "Ti", "Ti", "Ti", "Ge", "Ge", "Ge", "Ge", "Ge", "Ge", "Ge", "Ge", "Ge", "Ge", "Ge", "Ge", "Ge", "Ge", "Ti", "Ge", "Ge", "Ge", "Ge", "Ge", "Ge", "Ge", "Ge", "Ge", "Ge", "Ge", "Ge", "Ge", "Ge", "Ge", "Ge", "Ge", "Ge", "Ge", "Ge", "Ge", "Ge", "Ge", "Ge", "Ge", "Ge", "Ge", "Ge", "Ge", "Ge", "Ge", "Ge", "Ge", "Ge", "Ge", "Ge", "Ge", "Ge", "Ge", "Ge", "Ge", "Ge", "Ge", "Ge", "Ge", "Ge", "Ge", "Ge", "Ge", "Ge", "Ge", "Ge", "Ge", "Ge", "Ge", "Ge", "Ge", "Ge", "Ge", "Ge", "Ge", "Ge", "Ge", "Ge", "Ge", "Ge", "Ge", "Ge", "Ge", "Ge", "Ge", "Ge", "Ge", "Ge", "Ge", "Ge", "Ge", "Ge", "Ge", "Ge", "Ge", "Ge", "Ge", "Ge", "Ge", "Ge", "Ge", "Ge", "Ge", "Ge", "Ge", "Ge", "Ge", "Ge", "Ge", "Ge", "Ti", "Ge", "Ge", "Ge", "Ge", "Ge", "Ge", "Ge", "Ge", "Ge", "Ge", "Ge", "Ge", "Ge", "Ti", "Ti", "Ti", "Ti", "Ti", "Ti", "Ti", "Ti", "Ti", "Ti", "Ti", "Ti", "Ti", "Ti", "Ti", "Ti", "B", "B", "B", "B", "B", "B", "B", "B", "B", "B", "B", "B", "B", "B", "B", "B", "Ti", "Ti", "Ti", "Ti", "Ti", "Ti", "Ti", "Ti", "Ti", "Ti", "Ti", "Ti", "Ti", "Ti", "Ti", "Ti", "B", "B", "B", "B", "B", "B", "B", "B", "B", "B", "B", "B", "B", "B", "B", "B", "Ti", "Ti", "Ti", "Ti", "Ti", "Ti", "Ti", "Ti", "Ti", "Ti", "Ti", "Ti", "Ti", "Ti", "Ti", "Ti", "B", "B", "B", "B", "B", "B", "B", "B", "B", "B", "B", "B", "B", "B", "B", "B", "Ti", "Ti", "Ti", "Ti", "Ti", "Ti", "Ti", "Ti", "Ti", "Ti", "Ti", "Ti", "Ti", "Ti", "Ti", "Ti", "B", "B", "B", "B", "B", "B", "B", "B", "B", "B", "B", "B", "B", "B", "B", "B", "Ti", "Ti", "Ti", "Ti", "Ti", "Ti", "Ti", "Ti"], "cartesian_positions_angstrom": [[-5.117, -2.379, -16.311], [-2.616, -4.117, -16.307], [-7.614, -0.625, -16.279], [-0.087, -5.861, -16.275], [1.926, -12.792, -16.242], [-0.58, -11.054, -16.218], [-3.097, -9.327, -16.216], [-5.618, -7.585, -16.245], [-0.996, -2.301, -15.407], [-6.532, -4.053, -15.411], [-3.474, -0.556, -15.344], [-1.503, -7.507, -15.325], [-1.989, -12.726, -15.31], [-4.027, -5.78, -15.367], [1.002, -9.254, -15.287], [-4.491, -10.987, -15.265], [-7.206, -2.474, -15.041], [-2.2, -5.921, -14.97], [-4.715, -4.206, -15.018], [-1.662, -0.733, -14.964], [0.321, -7.673, -14.927], [-0.151, -12.899, -14.921], [-5.191, -9.407, -14.889], [-2.674, -11.156, -14.866], [-5.549, -0.74, -14.24], [-0.568, -4.158, -14.231], [-3.046, -2.461, -14.233], [1.443, -11.133, -14.116], [-1.088, -9.359, -14.07], [-4.059, -12.897, -14.111], [-3.563, -7.608, -14.136], [-6.092, -5.892, -14.151], [-5.912, -3.232, -13.335], [-0.823, -6.646, -13.236], [-0.417, -1.654, -13.243], [-3.506, -4.944, -13.231], [1.168, -13.762, -13.162], [-1.389, -12.084, -13.116], [1.607, -8.446, -13.119], [-3.859, -10.166, -13.091], [2.829, -12.081, -11.934], [0.188, -10.368, -11.937], [-6.617, -0.402, -11.939], [-4.169, -1.906, -11.992], [-2.319, -8.175, -11.805], [0.546, -4.681, -11.897], [-1.835, -3.552, -11.879], [-4.69, -6.946, -11.816], [0.63, -7.046, -11.052], [-2.148, -10.568, -11.025], [-5.041, -4.178, -10.909], [-0.897, -0.428, -10.944], [-0.428, -13.514, -10.984], [2.381, -9.898, -10.931], [-2.634, -5.786, -10.599], [-2.042, -3.521, -8.87], [-3.992, -6.941, -8.704], [0.141, -6.968, -8.612], [-5.931, -3.523, -8.634], [-0.145, -0.073, -8.606], [-0.098, -13.866, -8.569], [-2.006, -10.441, -8.581], [2.077, -10.379, -8.541], [-1.927, -5.793, -7.818], [-0.027, -2.425, -7.867], [-3.962, -2.324, -7.807], [-5.919, -5.79, -7.728], [0.022, -9.278, -7.785], [-3.957, -9.207, -7.758], [1.943, -12.724, -7.777], [-2.123, -12.762, -7.777], [0.0, -2.317, -5.325], [2.007, -12.744, -5.325], [0.0, -9.268, -5.325], [-4.013, -2.317, -5.325], [-2.007, -12.744, -5.325], [-4.013, -9.268, -5.325], [-6.02, -5.793, -5.325], [-2.007, -5.793, -5.325], [-6.02, -1.158, -4.506], [-4.013, -11.585, -4.506], [2.007, -8.11, -4.506], [-2.007, -1.158, -4.506], [0.0, -11.585, -4.506], [-2.007, -8.11, -4.506], [-4.013, -4.634, -4.506], [0.0, -4.634, -4.506], [-6.02, -1.158, -2.048], [-4.013, -11.585, -2.048], [2.007, -8.11, -2.048], [-2.007, -1.158, -2.048], [0.0, -11.585, -2.048], [-2.007, -8.11, -2.048], [-4.013, -4.634, -2.048], [0.0, -4.634, -2.048], [-4.013, 0.0, -1.229], [-2.007, -10.427, -1.229], [-4.013, -6.951, -1.229], [0.0, 0.0, -1.229], [2.007, -10.427, -1.229], [0.0, -6.951, -1.229], [-2.007, -3.476, -1.229], [-6.02, -3.476, -1.229], [-4.013, 0.0, 1.229], [-2.007, -10.427, 1.229], [-4.013, -6.951, 1.229], [0.0, 0.0, 1.229], [2.007, -10.427, 1.229], [0.0, -6.951, 1.229], [-2.007, -3.476, 1.229], [-6.02, -3.476, 1.229], [2.007, -12.744, 2.048], [0.0, -9.268, 2.048], [-2.007, -5.793, 2.048], [-2.007, -12.744, 2.048], [-4.013, -9.268, 2.048], [-6.02, -5.793, 2.048], [0.0, -2.317, 2.048], [-4.013, -2.317, 2.048], [2.007, -12.744, 4.506], [0.0, -9.268, 4.506], [-2.007, -5.793, 4.506], [-2.007, -12.744, 4.506], [-4.013, -9.268, 4.506], [-6.02, -5.793, 4.506], [0.0, -2.317, 4.506], [-4.013, -2.317, 4.506], [-4.013, -11.585, 5.325], [2.007, -8.11, 5.325], [0.0, -4.634, 5.325], [0.0, -11.585, 5.325], [-2.007, -8.11, 5.325], [-4.013, -4.634, 5.325], [-6.02, -1.158, 5.325], [-2.007, -1.158, 5.325], [0.084, -11.65, 7.729], [-3.878, -11.598, 7.746], [-4.052, -4.618, 7.754], [-2.067, -1.104, 7.795], [1.944, -8.125, 7.784], [-5.951, -1.157, 7.846], [-2.021, -8.074, 7.854], [0.05, -4.695, 7.849], [2.109, -10.489, 8.458], [-8.012, -0.022, 8.488], [-1.845, -10.425, 8.563], [-2.029, -3.456, 8.546], [-4.126, -6.905, 8.558], [-5.981, -3.46, 8.792], [-0.012, -13.826, 8.89], [-0.02, -7.017, 8.836], [-0.116, -4.811, 10.719], [2.286, -10.938, 10.835], [-4.879, -6.357, 10.853], [-4.011, -13.855, 10.904], [-1.157, -10.491, 10.93], [-2.484, -3.15, 10.947], [-5.587, -3.632, 11.382], [-0.823, -13.016, 11.415], [-0.212, -7.321, 11.62], [-2.496, -5.923, 11.633], [-2.475, -0.314, 11.622], [0.138, -2.338, 11.628], [2.073, -8.662, 11.805], [-3.497, -10.383, 11.77], [0.667, -10.858, 12.946], [1.35, -5.704, 13.005], [3.199, -12.472, 12.938], [-3.8, -2.22, 12.946], [-6.414, -0.465, 12.977], [-1.74, -9.037, 13.059], [-4.152, -7.396, 13.12], [-1.352, -3.948, 13.1], [-2.1, -11.68, 13.828], [-4.043, -4.774, 13.876], [-6.622, -3.044, 13.831], [0.408, -13.448, 13.838], [-1.097, -1.263, 13.89], [-1.47, -6.491, 13.958], [0.916, -8.196, 14.028], [-4.629, -9.902, 14.017], [-3.514, -13.379, 14.692], [-5.013, -1.239, 14.685], [2.003, -11.65, 14.722], [-0.474, -9.917, 14.757], [-5.439, -6.438, 14.778], [-2.488, -2.963, 14.744], [0.061, -4.711, 14.756], [-2.924, -8.155, 14.829], [-1.68, -13.557, 15.065], [-3.177, -1.389, 15.086], [-6.13, -4.855, 15.125], [-4.178, -11.815, 15.105], [1.317, -10.1, 15.126], [-3.6, -6.575, 15.191], [-0.63, -3.119, 15.136], [-1.136, -8.35, 15.195], [-4.566, -3.069, 16.015], [-7.087, -1.322, 16.001], [-0.081, -11.766, 16.016], [2.448, -13.496, 16.014], [-2.554, -10.028, 16.049], [-2.05, -4.789, 16.057], [0.484, -6.526, 16.078], [-5.036, -8.259, 16.087], [-1.808, -2.182, 16.896], [0.718, -3.92, 16.907], [-4.331, -0.452, 16.875], [0.206, -9.152, 16.938], [-4.796, -5.649, 16.925], [2.706, -10.886, 16.9], [-2.281, -7.4, 16.956], [-2.811, -12.62, 16.886], [-0.394, -0.509, 17.796], [-5.906, -2.242, 17.796], [1.102, -12.685, 17.798], [1.619, -7.478, 17.842], [-3.397, -3.979, 17.817], [-3.902, -9.219, 17.839], [-0.884, -5.725, 17.833], [-1.399, -10.954, 17.817], [0.286, -2.08, 18.179], [-5.227, -3.812, 18.19], [-2.232, -0.351, 18.178], [2.294, -9.053, 18.205], [-2.716, -5.551, 18.207], [-3.233, -10.794, 18.197], [-0.208, -7.303, 18.211], [-0.727, -12.528, 18.184], [-6.333, -0.407, 19.088], [-3.824, -2.136, 19.087], [3.194, -12.576, 19.089], [-4.321, -7.373, 19.102], [-1.31, -3.877, 19.093], [-1.817, -9.114, 19.106], [1.2, -5.622, 19.095], [0.689, -10.849, 19.098], [-1.062, -1.274, 19.959], [-6.581, -3.012, 19.958], [0.44, -13.442, 19.966], [0.946, -8.243, 19.984], [-4.071, -4.753, 19.97], [-4.574, -9.98, 19.983], [-1.566, -6.497, 19.977], [-2.065, -11.713, 19.974], [-3.477, -13.383, 20.87], [-4.98, -1.21, 20.866], [2.041, -11.653, 20.875], [-5.481, -6.429, 20.871], [-2.472, -2.944, 20.864], [-2.975, -8.176, 20.876], [0.038, -4.686, 20.866], [-0.467, -9.917, 20.878], [-0.642, -3.113, 21.244], [-6.159, -4.854, 21.243], [-3.15, -1.375, 21.249], [1.362, -10.086, 21.259], [-3.652, -6.6, 21.248], [-4.156, -11.818, 21.258], [-1.145, -8.344, 21.254], [-1.647, -13.548, 21.255], [-7.074, -1.314, 22.15], [-4.561, -3.048, 22.138], [2.461, -13.488, 22.162], [-5.063, -8.277, 22.15], [-2.053, -4.788, 22.135], [-2.553, -10.019, 22.163], [0.461, -6.532, 22.141], [-0.05, -11.755, 22.168], [-1.798, -2.18, 23.027], [0.711, -3.914, 23.016], [-4.308, -0.453, 23.036], [0.203, -9.151, 23.028], [-4.811, -5.656, 23.014], [2.714, -10.893, 23.036], [-2.301, -7.406, 23.022], [-2.807, -12.625, 23.041], [-0.385, -0.498, 23.944], [-5.904, -2.231, 23.927], [1.116, -12.678, 23.951], [1.612, -7.476, 23.914], [-3.397, -3.973, 23.912], [-3.906, -9.219, 23.931], [-0.892, -5.724, 23.907], [-1.396, -10.95, 23.948], [0.288, -2.074, 24.304], [-5.232, -3.808, 24.282], [-2.219, -0.345, 24.324], [2.29, -9.049, 24.302], [-2.723, -5.552, 24.275], [-3.227, -10.788, 24.325], [-0.218, -7.303, 24.286], [-0.719, -12.52, 24.333], [-6.324, -0.407, 25.252], [-3.823, -2.14, 25.226], [3.202, -12.577, 25.261], [-4.329, -7.376, 25.182], [-1.312, -3.881, 25.19], [-1.817, -9.11, 25.214], [1.183, -5.628, 25.168], [0.691, -10.847, 25.235]]}}], "notes_on_the_results": {"notes": ["the chemical potentials given are in the middle of the range that the two crystals allow; the search could add or remove atoms at those, as if from a reservoir, and the interface energy includes what that gained; had the two crystals been their only source, with pure elements left over, the same cells would give about 2.4 J/m², or less if those elements reacted in turn"]}, "run_times": ["structure search with the learned potential PET-MAD, 4 runs (239 to 302 atoms): 1,372 to 1,961 s each on 16 vCPUs (AMD EPYC).", "r²SCAN relaxation in our DFT code, 2 runs (301 to 302 atoms): 603 to 957 s each on 60 vCPUs (AMD EPYC).", "r²SCAN single point in our DFT code (302 atoms): 1,756 s on 60 vCPUs (AMD EPYC).", "r²SCAN single point in our DFT code (301 atoms): 317 s on 60 vCPUs (AMD EPYC)."]}